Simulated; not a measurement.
{"material": "amorphous SiO₂/largely crystalline HfO₂ with an oxide layer of 75% Dy and 25% Ti", "family": "dipole layers between amorphous silica and largely crystalline hafnia", "design": {"dopant": "Dy", "codopant": "Ti", "share": 25}, "added_cations_1e14_per_cm2": {"Dy": 5.44, "Ti": 1.81}, "method": "Learned potentials made this structure. NEP89 quenched the two films, and PET-MAD relaxed them, and then, with every mass set to 25 u, melted the middle of the stack at 5000 K, held it at 3200 K for 4.5 ps, cooled it to 1400 K in 9 ps and then to 100 K, and relaxed it. r²SCAN in our DFT code at 500 eV (PAW, Γ point, dipole correction) then relaxed it for up to 12 steps, towards 0.12 eV/Å. Atoms tagged 0 stayed where the potentials put them, and those tagged 2 moved as one body. The undoped stacks' and crystalline oxides' values were calculated beforehand in our DFT code, with the same PAW files. A threshold shift is the vacuum step of a blank, which is the same stack with a layer of HfO₂, less this stack's. The learned potential is poor for open 4f shells, so it melted Y in place of Dy, and only the DFT relaxation tells the two apart. There Dy is trivalent, with its 4f electrons held in the core, so their levels are left out of the gap.", "check_against_measurements": "This method missed its check: for six elements, differences between mean shifts were 0.32 V off, where 0.25 was allowed and predicting no change gives 0.44. That supports a large change's direction, and not its size. The other quantities are unchecked. Measured with Dy alone, in other stacks: about −0.25 V from a 1 nm cap, of which an unknown share reached the interface (Van Elshocht et al., Journal of Vacuum Science and Technology B 27, 209, 2009). Measured with Ti alone, in other stacks: about +0.25 V for 1 nm of its oxide (Maeng et al., Applied Physics Letters 96, 082905, 2010).", "limits": "There is no silicon channel, gate metal or fixed charge, and the layer was put at the interface by hand. The potentials have no explicit long-range electrostatics. PET-MAD's energies favour large dipoles more than r²SCAN's do, so it probably exaggerates differences between layers. The slab's free faces can set its gap. The melt's height is fixed by an assumed volume for each oxide, which the added thickness mostly repeats.", "note": "This is one small glass. Its step scatters from glass to glass by 0.6 to 1.2 V, depending on the layer, so only the mean of many is a prediction. A state's shares are as our DFT code divides it among the atoms, and another division would give other shares.", "caution": "Some of these results are doubtful; see the notes after them.", "zero_of_the_shifts": "The blank only adds HfO₂ to HfO₂, which should shift nothing, yet its vacuum step lies 0.26 ± 0.05 V from that of the stack with no layer, for an unknown cause. So the zero of these shifts is unsure by about that much, and those from the blank were mostly more negative than the measured ones. This layer's mean shift is negative from the blank and positive from the stack with no layer, so the calculation doesn't show which way it moves a threshold.", "threshold_shift_of_all_cells_V": {"mean": -0.188, "standard_error": 0.069, "cells": 127, "mean_from_the_stack_with_no_layer": 0.077}, "r2SCAN": {"vacuum_step_hafnia_less_silica_eV": -1.376, "slab_gap_eV": 3.67, "highest_filled_state_shares": {"O": 0.95, "Si": 0.0, "Hf": 0.04, "Dy": 0.01, "Ti": 0.0}, "lowest_empty_state_shares": {"O": 0.23, "Si": 0.01, "Hf": 0.02, "Dy": 0.01, "Ti": 0.73}, "threshold_shift_V": -0.53, "largest_force_left_eV_per_angstrom": 0.071, "dopants": {"Dy": {"effective_coordination_number": 4.92, "oxygen_bond_angstrom": 2.248, "share_of_its_oxygens_on_Si": 0.41, "share_of_its_oxygens_on_Hf": 0.56}, "Ti": {"effective_coordination_number": 4.28, "oxygen_bond_angstrom": 1.862, "share_of_its_oxygens_on_Si": 0.56, "share_of_its_oxygens_on_Hf": 0.22}}, "Si_O_Si_bridges": 41, "oxygens_on_one_Si": 14, "O_O_bonds": 0}, "structure_from_the_learned_potentials": {"cell_angstrom": [10.5, 10.5, 29.0], "elements": "O O O O O Si O Si O O O O Si O Si O Si O Si O O O O Si O Si Si Si O Si O O O Si O Si Si O Si Si O O Si O O Si O Si O O O O O O O Si Si O O O O Si O O O O O O Si O O Si O Hf O O O O Hf Hf O O Hf O O Hf O O Hf O Hf O O O O O Hf O Hf O O O O O O O Hf O O O Hf Hf Hf O O Hf O Hf Hf O O O Hf Hf Hf O O O O O O Hf Hf Hf O O Hf O O O O O O Hf O O O Dy Ti O O O O O O Dy O O O O Dy Dy Dy Dy Ti", "tags": "000101110101011001100000000101101110000000101101110011000101111110111101122221211211221121212222121122221221211221121212221111222112111211111212111111111111111111111", "positions_angstrom": [[1.98, 3.914, 7.855], [7.871, 2.614, 7.973], [5.545, 5.747, 6.477], [6.031, 8.495, 10.502], [4.013, 0.08, 5.897], [8.336, 0.963, 11.471], [8.316, 3.655, 10.377], [5.313, 8.357, 9.08], [9.98, 6.447, 5.096], [2.054, 0.181, 15.403], [4.756, 4.007, 8.245], [4.25, 6.966, 13.761], [0.583, 4.335, 8.585], [5.766, 9.86, 12.722], [2.521, 10.496, 12.344], [0.914, 9.46, 8.835], [7.845, 2.907, 6.358], [4.017, 5.811, 10.015], [2.495, 9.868, 9.201], [8.814, 4.104, 5.837], [8.344, 1.584, 5.523], [6.611, 7.559, 8.154], [1.002, 4.284, 5.442], [5.262, 9.753, 6.513], [1.362, 9.98, 6.321], [8.335, 0.04, 6.045], [10.143, 5.045, 5.936], [0.718, 0.247, 14.536], [5.351, 8.254, 5.89], [3.481, 8.226, 14.354], [7.476, 8.635, 15.334], [2.798, 0.661, 8.149], [9.362, 1.696, 12.5], [6.773, 8.964, 11.898], [3.253, 1.419, 12.581], [9.176, 7.733, 5.734], [5.084, 4.227, 6.675], [10.095, 8.07, 7.031], [2.203, 3.553, 6.267], [0.196, 9.522, 7.386], [6.27, 3.27, 6.107], [4.989, 9.603, 8.1], [2.851, 2.984, 12.202], [9.394, 0.018, 7.3], [8.114, 9.882, 11.651], [4.404, 4.265, 9.833], [2.123, 1.965, 5.962], [10.397, 2.712, 13.212], [10.053, 0.932, 17.473], [9.45, 7.048, 14.37], [6.756, 10.362, 6.384], [8.835, 9.25, 5.116], [9.708, 3.978, 13.973], [1.013, 0.015, 12.954], [10.26, 2.956, 8.758], [2.582, 0.539, 6.55], [6.294, 7.138, 6.607], [2.436, 10.314, 10.74], [7.734, 7.048, 5.926], [3.164, 9.202, 13.07], [0.914, 5.221, 9.875], [7.053, 3.445, 11.387], [6.957, 1.822, 11.666], [7.114, 6.035, 14.824], [8.86, 1.129, 9.954], [10.331, 5.324, 7.538], [3.27, 3.344, 10.642], [3.465, 8.423, 9.377], [8.809, 2.585, 9.261], [5.753, 3.959, 10.657], [3.7, 4.014, 5.859], [7.871, 7.42, 14.301], [7.682, 0.896, 15.764], [1.82, 7.366, 22.377], [5.318, 0.683, 23.904], [0.07, 0.997, 22.078], [5.317, 3.49, 23.842], [5.352, 9.458, 19.66], [8.821, 2.116, 22.372], [8.896, 9.965, 16.696], [3.576, 0.645, 18.986], [1.818, 0.684, 23.9], [3.579, 2.611, 19.276], [8.751, 2.215, 20.349], [5.322, 8.744, 23.851], [5.321, 7.368, 22.381], [5.4, 3.542, 18.035], [2.054, 7.722, 15.109], [3.571, 10.032, 23.476], [5.052, 1.078, 16.299], [0.072, 10.034, 23.474], [5.605, 4.866, 20.249], [3.57, 0.998, 22.084], [8.821, 5.931, 23.902], [5.316, 5.93, 23.904], [7.074, 8.776, 21.899], [3.232, 0.532, 16.928], [0.07, 6.25, 22.082], [10.391, 1.332, 19.415], [4.083, 7.313, 19.093], [1.819, 5.93, 23.898], [3.57, 6.251, 22.082], [1.816, 3.491, 23.837], [7.07, 6.251, 22.089], [1.365, 6.286, 12.794], [3.564, 3.52, 21.887], [0.068, 4.78, 23.467], [7.231, 9.605, 17.927], [0.07, 8.771, 21.896], [8.378, 4.733, 19.272], [0.848, 4.475, 19.818], [3.566, 4.78, 23.468], [5.319, 2.116, 22.375], [6.607, 6.579, 18.016], [0.085, 3.27, 18.539], [7.071, 10.034, 23.48], [5.422, 1.993, 20.299], [1.819, 2.115, 22.368], [7.006, 0.104, 19.704], [1.823, 8.742, 23.846], [8.819, 3.492, 23.841], [0.065, 3.522, 21.884], [4.82, 5.528, 18.621], [6.652, 2.402, 16.671], [10.457, 8.666, 19.745], [9.05, 10.21, 19.858], [7.068, 3.525, 21.889], [7.07, 1.001, 22.091], [8.822, 8.743, 23.854], [1.718, 2.396, 20.235], [1.007, 5.335, 15.836], [7.068, 4.781, 23.473], [6.967, 3.43, 19.802], [3.252, 9.221, 19.733], [2.757, 4.68, 19.116], [8.825, 0.684, 23.902], [8.598, 6.497, 18.554], [1.748, 7.748, 20.207], [2.662, 2.377, 17.427], [7.205, 1.715, 18.483], [9.752, 8.306, 17.8], [3.579, 8.774, 21.894], [8.83, 7.424, 20.243], [8.821, 7.37, 22.382], [6.182, 3.524, 15.006], [8.378, 3.644, 16.268], [0.356, 1.884, 14.596], [6.06, 10.326, 14.714], [7.805, 4.34, 14.528], [3.502, 3.959, 13.279], [10.036, 9.836, 15.063], [7.322, 4.224, 12.758], [2.984, 9.036, 17.688], [1.189, 3.031, 12.307], [1.217, 10.239, 19.638], [5.447, 8.386, 17.548], [4.442, 9.001, 15.46], [3.997, 5.96, 16.69], [7.338, 7.712, 12.786], [0.248, 6.008, 18.666], [2.098, 6.825, 17.354], [0.066, 3.305, 16.36], [2.22, 6.54, 10.781], [4.604, 5.115, 14.69], [0.722, 6.498, 14.386]]}, "structure_after_r2SCAN": {"cell_angstrom": [10.5, 10.5, 29.0], "elements": "O O O O O Si O Si O O O O Si O Si O Si O Si O O O O Si O Si Si Si O Si O O O Si O Si Si O Si Si O O Si O O Si O Si O O O O O O O Si Si O O O O Si O O O O O O Si O O Si O Hf O O O O Hf Hf O O Hf O O Hf O O Hf O Hf O O O O O Hf O Hf O O O O O O O Hf O O O Hf Hf Hf O O Hf O Hf Hf O O O Hf Hf Hf O O O O O O Hf Hf Hf O O Hf O O O O O O Hf O O O Dy Ti O O O O O O Dy O O O O Dy Dy Dy Dy Ti", "tags": "000101110101011001100000000101101110000000101101110011000101111110111101122221211211221121212222121122221221211221121212221111222112111211111212111111111111111111111", "positions_angstrom": [[1.98, 3.914, 7.855], [7.871, 2.614, 7.973], [5.545, 5.747, 6.477], [6.041, 8.503, 10.456], [4.013, 0.08, 5.897], [8.266, 1.061, 11.477], [8.297, 3.725, 10.317], [5.297, 8.344, 9.061], [9.98, 6.447, 5.096], [2.007, 0.248, 15.232], [4.756, 4.007, 8.245], [4.154, 7.062, 13.582], [0.583, 4.335, 8.585], [5.618, 9.964, 12.556], [2.475, 10.609, 12.264], [0.914, 9.46, 8.835], [7.845, 2.907, 6.358], [3.967, 5.871, 9.952], [2.496, 9.883, 9.186], [8.814, 4.104, 5.837], [8.344, 1.584, 5.523], [6.611, 7.559, 8.154], [1.002, 4.284, 5.442], [5.262, 9.753, 6.513], [1.362, 9.98, 6.321], [8.335, 0.04, 6.045], [10.143, 5.045, 5.936], [0.66, 0.35, 14.388], [5.351, 8.254, 5.89], [3.422, 8.322, 14.221], [7.366, 8.782, 15.251], [2.798, 0.661, 8.149], [9.313, 1.8, 12.466], [6.691, 9.051, 11.846], [3.202, 1.524, 12.566], [9.176, 7.733, 5.734], [5.084, 4.227, 6.675], [10.095, 8.07, 7.031], [2.203, 3.553, 6.267], [0.196, 9.522, 7.386], [6.27, 3.27, 6.107], [4.989, 9.603, 8.1], [2.795, 3.072, 12.138], [9.394, 0.018, 7.3], [8.035, 9.99, 11.706], [4.375, 4.326, 9.805], [2.123, 1.965, 5.962], [10.36, 2.826, 13.128], [10.011, 1.127, 17.277], [9.322, 7.114, 14.36], [6.756, 10.362, 6.384], [8.835, 9.25, 5.116], [9.692, 4.091, 13.895], [0.942, 0.129, 12.804], [10.26, 2.956, 8.758], [2.582, 0.539, 6.55], [6.294, 7.138, 6.607], [2.455, 10.445, 10.671], [7.734, 7.048, 5.926], [3.063, 9.283, 12.953], [0.916, 5.238, 9.863], [7.042, 3.578, 11.343], [6.917, 1.966, 11.682], [6.966, 6.169, 14.775], [8.788, 1.17, 9.958], [10.331, 5.324, 7.538], [3.255, 3.39, 10.589], [3.446, 8.445, 9.377], [8.801, 2.616, 9.254], [5.72, 4.081, 10.651], [3.7, 4.014, 5.859], [7.757, 7.532, 14.263], [7.624, 1.038, 15.574], [1.776, 7.588, 22.152], [5.274, 0.906, 23.68], [0.026, 1.219, 21.853], [5.273, 3.713, 23.618], [5.302, 9.653, 19.464], [8.777, 2.338, 22.147], [8.843, 10.157, 16.533], [3.535, 0.865, 18.779], [1.774, 0.906, 23.675], [3.541, 2.832, 19.041], [8.708, 2.436, 20.135], [5.277, 8.966, 23.626], [5.277, 7.59, 22.156], [5.346, 3.717, 17.799], [2.007, 7.859, 15.015], [3.527, 10.254, 23.251], [4.991, 1.22, 16.113], [0.028, 10.256, 23.249], [5.529, 5.021, 20.025], [3.525, 1.22, 21.86], [8.776, 6.153, 23.677], [5.271, 6.152, 23.679], [7.03, 8.998, 21.674], [3.163, 0.718, 16.739], [0.026, 6.472, 21.858], [10.356, 1.545, 19.217], [4.049, 7.5, 18.869], [1.774, 6.152, 23.673], [3.525, 6.473, 21.857], [1.772, 3.713, 23.612], [7.025, 6.474, 21.864], [1.268, 6.419, 12.73], [3.519, 3.742, 21.662], [0.023, 5.002, 23.242], [7.204, 9.788, 17.779], [0.025, 8.993, 21.671], [8.319, 4.954, 19.07], [0.813, 4.679, 19.619], [3.522, 5.002, 23.244], [5.274, 2.338, 22.15], [6.572, 6.781, 17.819], [0.016, 3.471, 18.367], [7.027, 10.256, 23.256], [5.372, 2.2, 20.082], [1.774, 2.338, 22.144], [6.963, 0.293, 19.53], [1.779, 8.964, 23.621], [8.774, 3.714, 23.616], [0.021, 3.744, 21.659], [4.822, 5.735, 18.385], [6.602, 2.539, 16.484], [10.42, 8.891, 19.532], [9.018, 10.424, 19.671], [7.024, 3.747, 21.664], [7.026, 1.223, 21.866], [8.777, 8.965, 23.629], [1.685, 2.613, 20.02], [0.952, 5.497, 15.729], [7.024, 5.003, 23.248], [6.936, 3.628, 19.583], [3.22, 9.432, 19.514], [2.697, 4.89, 18.89], [8.78, 0.907, 23.677], [8.575, 6.705, 18.34], [1.708, 7.949, 19.973], [2.561, 2.563, 17.203], [7.164, 1.888, 18.295], [9.717, 8.504, 17.605], [3.534, 8.996, 21.67], [8.796, 7.631, 20.028], [8.777, 7.592, 22.157], [6.17, 3.638, 14.806], [8.329, 3.789, 16.142], [0.34, 1.988, 14.495], [5.989, 10.474, 14.529], [7.781, 4.508, 14.431], [3.419, 4.077, 13.199], [9.965, 9.942, 14.895], [7.359, 4.444, 12.647], [2.969, 9.228, 17.494], [1.136, 3.123, 12.198], [1.183, 10.456, 19.403], [5.426, 8.596, 17.351], [4.424, 9.101, 15.279], [3.948, 6.107, 16.493], [7.237, 7.812, 12.75], [0.194, 6.192, 18.466], [2.083, 6.991, 17.245], [0.056, 3.469, 16.202], [2.175, 6.627, 10.736], [4.582, 5.248, 14.547], [0.647, 6.665, 14.321]]}, "notes_on_the_results": {"known_limit": "Where our DFT code holds a lanthanide's 4f shell in the core, it uses pslibrary's PAW files with an added f projector. That projector was set by agreement with VASP, so a repeat in VASP isn't wholly independent. "}, "run_times": ["melt and quench of 2 cells with the learned potential PET-MAD, 64 runs (165 atoms): 1,990 to 5,839 s each on 4 vCPUs (AMD EPYC, Intel Xeon).", "r²SCAN relaxation in our DFT code, 128 runs (165 atoms): 114 to 1,464 s each on 16 vCPUs (AMD EPYC, Intel Xeon).", "HSE06 single point in our DFT code, 4 runs (165 atoms): 517 to 882 s each on 16 vCPUs (AMD EPYC)."]}